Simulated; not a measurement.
{"formula": "Ca2NiPt3As4", "space_group": "P-4m2", "property": "relaxed structure and formation energy", "method": {"name": "r²SCAN", "program": "our DFT code", "known_error": "On compounds other than oxides and halides in our tests, it missed measured formation enthalpies by 0.06 eV per atom and volumes by 1.6% on average. Its competing phases and elements may have used any of our builds. Put on one zero, their energies agreed within 0.13 meV per atom in nine of ten, but about one magnetic run in fifty ended in another state."}, "notes": ["A learned potential took the relaxation's first steps, and DFT finished it. No distortion of lower symmetry was looked for, except any that an order of spins or orbitals brings, so the crystal may be unstable against one.", "The values with spin–orbit coupling rest on a further run, with no atom moved. All the others leave it out. In our tests on six compounds, our DFT code and VASP differed by 0.01 eV per atom on average in the coupling's effect on the formation energy.", "The hull is built from a list of measured and predicted phases of these elements, in the same method. Most of those were relaxed by a learned potential and then loosely by DFT, which in a few left the potential's cell as it was.", "In our tests the cohesive energies of 22 transition metals missed by 0.4 eV per atom on average, and a compound carries its elements' errors in proportion.", "The states at the Fermi level are averaged over about 0.1 eV.", "A label such as Pt1 counts that element's sites, in the structure's order.", "Our list of phases has no other structure of this formula, so none was compared."], "values": {"formation_energy_eV_per_atom": -0.753, "energy_above_hull_meV_per_atom": 127, "cohesive_energy_eV_per_atom": 4.49, "band_gap_eV": 0.0, "states_at_fermi_level_per_eV_per_atom": 0.51, "unenhanced_sommerfeld_coefficient_mJ_per_K2_per_mol_of_atoms": 1.21, "density_g_per_cm3": 9.12, "volume_Å3_per_atom": 18.63, "magnetic_order": "none", "formation_energy_with_spin_orbit_eV_per_atom": -0.74, "band_gap_with_spin_orbit_eV": 0.0, "states_at_fermi_level_with_spin_orbit_per_eV_per_atom": 0.52, "dimensions_of_bonding": 3, "is_polar": false, "nearest_neighbours_Å": {"Pt–As": 2.45, "Ni–As": 2.5, "Ca–Ni": 3.26}, "neighbours": {"Ca": "2 Ni at 3.26 Å, 6 Pt (2 at 3.26 and 4 at 3.30 Å) and 8 As (4 at 3.26 and 4 at 3.36 Å) [1 more As at 3.72 Å]", "Ni": "4 As at 2.50 Å, 4 Pt at 3.05 Å and 4 Ca at 3.26 Å [NiAs₄ tetrahedron, angles 105 to 119°]", "Pt1": "4 As at 2.50 Å, 4 Ni at 3.05 Å and 4 Ca at 3.26 Å [PtAs₄ tetrahedron, angles 105 to 119°]", "Pt2": "5 As (1 at 2.45 and 4 at 2.52 Å) and 4 Ca at 3.30 Å [distorted PtAs₅ square pyramid]", "As1 and As2": "4 Pt at 2.52 Å and 4 Ca at 3.36 Å", "As3": "3 Pt (1 at 2.45 and 2 at 2.50 Å), 2 Ni at 2.50 Å and 4 Ca at 3.26 Å"}, "lowest_mixture_of_other_formulas": [{"formula": "CaPtAs", "space_group": "I4_1md", "share_of_atoms": 0.39, "formation_energy_eV_per_atom": -1.153, "structure_is_from": "Alexandria"}, {"formula": "CaPt4As6", "space_group": "C2/c", "share_of_atoms": 0.385, "formation_energy_eV_per_atom": -0.748, "structure_is_by_analogy": true}, {"formula": "CaNi5As3", "space_group": "Cmcm", "share_of_atoms": 0.18, "formation_energy_eV_per_atom": -0.536, "structure_is_by_analogy": true}, {"formula": "CaPt2", "space_group": "Fd-3m", "share_of_atoms": 0.045, "formation_energy_eV_per_atom": -1.024, "structure_is_from": "the Materials Project"}], "energy_above_that_mixture_meV_per_atom": 127}, "structure": {"cell": {"a": 4.307, "c": 10.043}, "sites": [["Ca", "2g", 0, 0.5, 0.2436], ["Ni", "1a", 0, 0, 0], ["Pt", "1b", 0.5, 0.5, 0], ["Pt", "2g", 0, 0.5, 0.6297], ["As", "1c", 0.5, 0.5, 0.5], ["As", "1d", 0, 0, 0.5], ["As", "2g", 0, 0.5, 0.8732]], "relaxed_in": "r²SCAN", "before_relaxation": {"source": "a calculated one from the Alexandria database", "space_group": "P-4m2", "cell": {"a": 4.274, "c": 10.449}, "sites": [["Ca", "2g", 0, 0.5, 0.2382], ["Ni", "1a", 0, 0, 0], ["Pt", "1b", 0.5, 0.5, 0], ["Pt", "2g", 0, 0.5, 0.636], ["As", "1c", 0.5, 0.5, 0.5], ["As", "1d", 0, 0, 0.5], ["As", "2g", 0, 0.5, 0.8713]]}}, "notes_on_the_results": {"notes": ["Through its 8 As, Ca shares faces with 4 Ca and 5 Pt, edges with 4 Ca, 2 Ni and 2 Pt, and corners with 4 Ca, 4 Ni and 8 Pt. Through its 4 As, Ni shares edges with 4 Ca and 4 Pt, and corners with 8 Ca, 4 Ni (Ni–As–Ni 119°) and 4 Pt. Through its 4 As, Pt1 shares edges with 4 Ca and 4 Ni, and corners with 8 Ca and 8 Pt (Pt–As–Pt 119 to 121°). Through its 5 As, Pt2 shares faces with 5 Ca, edges with 4 Pt, and corners with 4 Ca, 2 Ni and 6 Pt (Pt–As–Pt 118 to 121°).", "The formation energy is relative to fcc Ca, ferromagnetic fcc Ni, fcc Pt and black As (not its usual form).", "No lower state came from starting with parallel or opposed spins."]}, "run_times": {"relaxation_and_ground_state": ["The learned potential PET-OMat, first guess at the structure, which DFT may not use (10 atoms): 9 s on 4 vCPUs (AMD EPYC).", "Our DFT code, r²SCAN single point, 9 runs (10 atoms): from 18 s (200 k-points, light settings) to 35 s (192 k-points, spin-polarised, light settings) on 4 vCPUs (Intel Xeon), summing to 3.7 min.", "Our DFT code, r²SCAN single point, 3 runs (20 atoms, spin-polarised, light settings): from 11 s (100 k-points) to 23 s (98 k-points) on 16 vCPUs (AMD EPYC), summing to 55 s.", "Our DFT code, r²SCAN relaxation (10 atoms, 196 k-points, 5 steps): 42 s on 4 vCPUs (Intel Xeon).", "Our DFT code, r²SCAN single point with band energies (10 atoms, 256 k-points, bands at 126 k-points): 20 s on 16 vCPUs (Intel Xeon).", "Our DFT code, r²SCAN single point with density of states (10 atoms, 147 k-points, 1,176-point k-mesh for the density of states): 39 s on 4 vCPUs (Intel Xeon).", "Our DFT code, r²SCAN+SOC single point with density of states (10 atoms, 147 k-points, 1,176-point k-mesh for the density of states): 76 s on 16 vCPUs (Intel Xeon).", "Together these used 61 vCPU-minutes."]}}